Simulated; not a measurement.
{"formula": "Y3MgPd2CuAl2", "space_group": "Amm2", "property": "plasma frequency and Fermi velocity", "method": {"name": "r²SCAN", "program": "The DFT code and BoltzTraP2 26.3.1", "known_error": "In our tests on 28 metals, its plasma frequencies missed the measured ones by 13% in the median and were mostly too high, most of all in the magnets Fe and FeSn, at 1.7 and 2.6 times the measured."}, "notes": ["BoltzTraP2 interpolated the bands from 1332 irreducible k-points. The sums over the Fermi surface are at 300 K, without spin–orbit coupling. The plasma frequency is Drude's, unscreened. All electrons are taken to have one mean free path λ, which isn't calculated. Correlations that make electrons heavier are left out."], "structure": {"cell": {"a": 3.926, "b": 12.54, "c": 7.377}, "sites": [["Y", "2a", 0, 0, 0], ["Y", "4d", 0, 0.2105, 0.3891], ["Mg", "2b", 0.5, 0, 0.3575], ["Pd", "4e", 0.5, 0.1714, 0.091], ["Cu", "2a", 0, 0, 0.6082], ["Al", "4e", 0.5, 0.1166, 0.7135]], "relaxed_in": "r²SCAN", "starting_structure": "a calculated one from the Open Quantum Materials Database"}, "values": {"plasma_frequency_eV": 4.05, "rms_fermi_velocity_1e5_m_per_s": 4.59, "resistivity_times_mean_free_path_1e-16_ohm_m2": 14.7, "lowest_plasma_frequency_eV": 3.15, "highest_plasma_frequency_eV": 5.32, "resistivity_times_mean_free_path_along_best_axis_1e-16_ohm_m2": 9.1, "resistivity_times_mean_free_path_along_worst_axis_1e-16_ohm_m2": 23.0}, "ground_state": {"method": "r²SCAN", "program": "dft", "energy_above_hull_meV_per_atom": 6, "magnetic_order": "none"}, "notes_on_the_results": {"notes": ["The plasma frequency is 5.32 eV along a, 3.32 along c and 3.15 along b, with a root mean square of 4.05. On their own k-mesh, these sums have 0.60 states per eV and atom at the Fermi level.", "The resistivity times λ is 9.10 × 10⁻¹⁶ Ω m² along a, 20.0 along c and 23.0 along b, with a harmonic mean of 14.7."]}, "run_times": {"this_property": ["r²SCAN single point with band energies (9 atoms, 240 k-points, bands at 81 k-points): 34 s on 4 vCPUs (AMD EPYC).", "r²SCAN single point with band energies, 6 runs (9 atoms, 240 k-points): from 16 s (bands at 198 k-points) to 39 s (bands at 1,332 k-points) on 16 vCPUs (AMD EPYC), summing to 2.2 min.", "BoltzTraP2, band interpolation and Boltzmann transport, 4 runs (9 atoms, 6 bands): from 3 s (81 irreducible k-points) to 10 s (1,332 irreducible k-points) on 4 vCPUs (AMD EPYC), summing to 21 s.", "Together these used 38 vCPU-minutes."]}}